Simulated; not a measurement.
{"formula": "Ag2SiSe3", "space_group": "P2_1/c", "property": "self-trapping of a carrier as a small polaron", "of": {"carrier": "hole"}, "method": {"name": "r²SCAN supercell at one k-point, searched from several distortions in PBEsol, with the carrier's self-interaction avoided by taking its energy from an orbital of the distorted, neutral cell and its forces from a run with a twentieth of it", "program": "VASP 6.6.1, with our DFT code for the permittivities", "known_error": "In 34 cases in oxides and halides, of which only three were free holes, it agreed with measurement on whether a carrier traps itself."}, "notes": ["A starting distortion around a single atom was calculated for Se and Ag, and for no other element. A lower state may have been missed, since the starting structures covered two of the three sites of Se.", "Only a few of the crystal's bonds and sites were distorted, so a trap elsewhere isn't ruled out.", "The remaining notes are on the crystal's structure and ground state.", "r²SCAN puts Cu's and Ag's filled d levels too high, so such a compound's gap is typically 0.6 to 1.1 eV too narrow, and can close."], "structure": {"cell": {"a": 6.865, "b": 6.967, "c": 13.838, "beta": 117.86}, "sites": [["Ag", "4e", 0.013, 0.1344, 0.3654], ["Ag", "4e", 0.266, 0.5412, 0.7605], ["Si", "4e", 0.341, 0.6551, 0.4993], ["Se", "4e", 0.0387, 0.7473, 0.8476], ["Se", "4e", 0.3448, 0.1772, 0.0239], ["Se", "4e", 0.3874, 0.6964, 0.1523]], "relaxed_in": "r²SCAN", "starting_structure": "a guess, made by putting other elements into another crystal's structure, and relaxing or resizing it with learned potentials"}, "values": {"trapping_energy_eV": 0.0}, "ground_state": {"method": "r²SCAN", "program": "our DFT code", "energy_above_hull_meV_per_atom": 18, "magnetic_order": "none"}, "notes_on_the_results": {"notes": ["The supercell has 48 atoms, and its images lie 9.8 Å apart. In that cell, at one mean-value k-point, away from Γ, VASP relaxed six starting distortions with PBEsol, in which none bound the hole, and then the likeliest of them with r²SCAN. In r²SCAN, at that k-point, the undistorted cell's highest filled orbital is 57% on Se and 42% on Ag, counting only what lies within spheres about the atoms.", "No self-trapped hole was found. From the likeliest starting structure it spread too far to count as localised in both functionals, even when the forces that it exerts on the atoms were artificially increased. So the trapping energy is given as 0. A large polaron, wider than the cell, isn't ruled out.", "The remaining notes are on the crystal's structure and ground state.", "An estimate puts this formula's other structure higher. It rests on a stored DFT result in our DFT code's r²SCAN+rVV10, shifted by a fit to the scale of our DFT code's r²SCAN. Only the shift depends on a structure that a learned potential relaxed."]}, "run_times": {"this_property": ["Our DFT code, r²SCAN single point (24 atoms, 18 k-points): 22 s on 4 vCPUs (AMD EPYC).", "Our DFT code, r²SCAN DFPT Γ-point phonons, permittivity and Born charges with their ground state (24 atoms, 48 k-points, further k-points of its own for the field's response): 8.9 min on 16 vCPUs (AMD EPYC)."]}}